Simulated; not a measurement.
{"material": "monolayer MoTe₂ on Fe(100)", "family": "contacts to monolayer semiconductors", "design": {"channel": "MoTe2", "contact": "Fe", "face": "(100)"}, "method": "r²SCAN+rVV10 with PAW at 420 eV and 0.1 eV of Gaussian smearing relaxes one sheet on a slab at least 6.5 Å thick, from a structure that the learned potential PET-MAD has chosen and relaxed. A metal's values are the mean of two thicknesses. The free sheet's band edges are HSE06's, with spin–orbit shifts from r²SCAN in VASP.", "check_against_measurements": {"summary": "Against published spectra of 18 monolayers on clean conductors (such as those of Bruix et al.), hole barriers were 0.20 eV off (root mean square, and 0.64 at worst), and the change from one channel to another 0.13 eV off, while three monolayer transistors' electron barriers (Xing et al. and Liu et al.) were 0.16 to 0.63 eV under the calculated ones. The change from one contact to another is much less sure: in those spectra it was 0.23 eV off, no better than predicting no change (0.20), and in devices, mostly of thicker flakes that were calculated as one sheet, it was 0.34 eV off against 0.42, a gain that rests on one laboratory's series, with only 5 of 14 large calculated changes measured at half their size or more. One more measured contact gave no result, as its relaxation didn't settle. A later comparison, with one spectrum each of MoSSe, WSSe, PtTe₂, phosphorene, arsenene and PbI₂ (such as that of Sakano et al.), was worse: their hole barriers were 0.38 eV off (0.73 for phosphorene), and a change of channel 0.41 eV, against 0.73 for predicting none. Beyond those, only the dichalcogenides of Mo and W, PtSe₂, InSe and GaSe were compared. The other properties, the metallic compounds and most of the other contacts weren't.", "properties": {"electron barrier": {"bar": "missed, with an error of 0.23 eV in a change of contact in spectra, against 0.20 for predicting no change, though it met the bar in devices and, over all the spectra, for a change of channel", "least_change_taken_as_resolved": "0.45 eV"}, "hole barrier": {"bar": "missed, with an error of 0.23 eV in a change of contact in spectra, against 0.20 for predicting no change, though it met the bar in devices and, over all the spectra, for a change of channel", "least_change_taken_as_resolved": "0.45 eV"}}, "failed": {"a barrier's change between two contacts, against spectra": "an error in a change of 0.23 eV, against a bar of 0.40 and 0.20 for predicting no change, though it beat that against devices"}}, "no_result": "The atoms were still rearranging after 5 steps of relaxation.", "run_times": ["starting structure from the learned potential PET-MAD, 2 runs (165 to 185 atoms): 169 to 208 s each on 16 vCPUs (AMD EPYC).", "r²SCAN+rVV10 relaxation in our DFT code, 6 runs (165 to 185 atoms): 5,759 to 13,099 s each on 60 vCPUs (AMD EPYC, Intel Xeon)."]}